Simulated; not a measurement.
{"material": "amorphous Zr₀.₈Si₀.₂O₁.₇₁N₀.₁₉ on 4H-SiC", "family": "amorphous insulators on GaN and silicon carbide", "design": {"channel": "4H-SiC", "host": "Zr", "guest": "Si", "share": 0.2, "nitrogen": 0.1}, "what": "band alignment of amorphous Zr₀.₈Si₀.₂O₁.₇₁N₀.₁₉ on 4H-SiC(0001)", "method": "The line-up is the mean of 10 stacks in r²SCAN, and the insulator's edges are the median of 6 vibrating cells in dielectric-dependent PBE0. All were quenched with the learned potential PET-MAD. The channel's edges are HSE06's, with spin–orbit coupling. The code is our DFT code, but for the channel's lattice and spin–orbit shift and the permittivity, which are VASP's. The interfaces are abrupt, with no interlayer. A stack has a gap if r²SCAN gives it over 0.3 eV at its one k-point. The others are averaged in, and the barriers are unsound if they are the majority. The optical permittivity is from r²SCAN in VASP.", "check_against_measurements": {"summary": "Barriers for holes were compared with 18 photoemission values from three groups, mostly of simple oxides on GaN. A change of insulator within one group's values was 0.63 eV off, against 1.03 eV for predicting no change, but among the metal oxides alone it was hardly better than predicting no change. Barriers for electrons failed the same check (1.6 eV off, no better than no change), and oxynitrides, the interface's own dipole and the other properties are unchecked.", "properties": {"barrier for holes": {"bar": "missed, with an error in a change of 0.63 eV, where 0.5 was allowed and predicting no change gives 1.03", "least_change_taken_as_resolved": "0.65 eV"}}, "failed": {"barrier for electrons": "an error in a change of 1.63 eV, against a bar of 0.50 and 1.60 for predicting no change"}}, "known_limit": "Against 12 measured cases on GaN and SiC, ten of this method's conduction edges were within about 0.8 eV, as often high as low. MgO's was about 3 eV too low, and that of an oxide of Al and Ti 1.5 eV too high. So a change in the barrier for electrons between insulators was no better than predicting none.", "caveats": ["By our own rule, a cell is partly crystallised if its cations' strongest Bragg peak is over half a perfect crystal's. Glassy ones have 0.15 to 0.4 of it, and some lie between.", "The hybrid's gaps of these glasses can miss those of real films by about 2 eV either way. Silica's is 9.9 eV against a measured 8.9 (Afanas'ev and Stesmans, 2000), and MgO's barriers on GaN are 2.3 eV for holes and 0.1 for electrons, against a measured 1.2 and 2.8 (Supardan and colleagues, 2019)."], "percent_of_stacks_with_a_gap": 100.0, "channel_gap_ev": 3.137, "values": {"electron_barrier_ev": 0.387, "hole_barrier_ev": 1.66, "insulator_gap_ev": 5.184, "density_g_cm3": 4.679, "optical_permittivity": 4.27}, "standard_errors_of_sampling": {"electron_barrier_ev": 0.079, "hole_barrier_ev": 0.096, "insulator_gap_ev": 0.081, "density_g_cm3": 0.031, "optical_permittivity": 0.051}, "partly_crystallised_but_counted_with_the_rest": {"stacks": "0 of 10", "cells_of_the_glass": "1 of 6"}, "definitions": "The barrier for holes is the channel's valence edge less the insulator's, and that for electrons is the insulator's conduction edge less the channel's. By our own rule, the glass's valence edge passes over one filled level for every 20 anions, which in oxides usually puts it 0.2 to 0.7 eV under the highest, and with nitrogen can put it further. Its conduction edge passes over up to as many empty levels that are spread over fewer than ten atoms.", "run_times": ["r²SCAN and HSE06 on the channel's crystal in our DFT code (8 atoms): 8 s on 16 vCPUs (Intel Xeon).", "melt, quench and vibrations of the glass with PET-MAD, 6 runs (102 atoms): 1,343 to 1,429 s each on 4 vCPUs (AMD EPYC).", "r²SCAN relaxation of the glass in our DFT code, 6 runs (102 atoms): 193 to 798 s each on 16 vCPUs (AMD EPYC, Intel Xeon).", "levels of the glass in our DFT code, once with HSE06 and twice with dielectric-dependent PBE0, 6 runs (102 atoms): 221 to 523 s each on 16 vCPUs (AMD EPYC, Intel Xeon).", "melt and quench of the insulator on the channel with PET-MAD, 10 runs (281 atoms): 931 to 1,054 s each on 16 vCPUs (AMD EPYC, Intel Xeon).", "r²SCAN relaxation of the stack in our DFT code, 10 runs (377 atoms): 190 to 599 s each on 16 vCPUs (Intel Xeon)."]}